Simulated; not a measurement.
{"material": "amorphous SiO₂/largely crystalline HfO₂ with an oxide layer of 75% Lu and 25% Be", "family": "dipole layers between amorphous silica and largely crystalline hafnia", "design": {"dopant": "Lu", "codopant": "Be", "share": 25}, "added_cations_1e14_per_cm2": {"Be": 1.81, "Lu": 5.44}, "method": "Learned potentials made this structure. NEP89 quenched the two films, and PET-MAD relaxed them, and then, with every mass set to 25 u, melted the middle of the stack at 5000 K, held it at 3200 K for 4.5 ps, cooled it to 1400 K in 9 ps and then to 100 K, and relaxed it. r²SCAN at 500 eV (PAW, Γ point, dipole correction) then relaxed it for up to 12 steps, towards 0.12 eV/Å. Atoms tagged 0 stayed where the potentials put them, and those tagged 2 moved as one body. The undoped stacks' and crystalline oxides' values were calculated beforehand in the DFT code, with the same PAW files. A threshold shift is the vacuum step of a blank, which is the same stack with a layer of HfO₂, less this stack's.", "check_against_measurements": "This method missed its check: for six elements, differences between mean shifts were 0.32 V off, where 0.25 was allowed and predicting no change gives 0.44. That supports a large change's direction, and not its size. The other quantities are unchecked. No measured shift was compared for Be. No measured shift was compared for Lu.", "limits": "There is no silicon channel, gate metal or fixed charge, and the layer was put at the interface by hand. The potentials have no explicit long-range electrostatics. PET-MAD's energies favour large dipoles more than r²SCAN's do, so it probably exaggerates differences between layers. The slab's free faces can set its gap. The melt's height is fixed by an assumed volume for each oxide, which the added thickness mostly repeats.", "note": "This is one small glass. Its step scatters from glass to glass by 0.6 to 1.2 V, depending on the layer, so only the mean of many is a prediction. A state's shares are as the DFT code divides it among the atoms, and another division would give other shares.", "zero_of_the_shifts": "The blank only adds HfO₂ to HfO₂, which should shift nothing, yet its vacuum step lies 0.26 ± 0.05 V from that of the stack with no layer, for an unknown cause. So the zero of these shifts is unsure by about that much, and those from the blank were mostly more negative than the measured ones. This layer's mean shift is negative from the blank and positive from the stack with no layer, so the calculation doesn't show which way it moves a threshold.", "threshold_shift_of_all_cells_V": {"mean": -0.246, "standard_error": 0.077, "cells": 128, "mean_from_the_stack_with_no_layer": 0.019}, "r2SCAN": {"vacuum_step_hafnia_less_silica_eV": -2.337, "slab_gap_eV": 3.729, "highest_filled_state_shares": {"O": 0.87, "Si": 0.03, "Hf": 0.0, "Be": 0.0, "Lu": 0.09}, "lowest_empty_state_shares": {"O": 0.39, "Si": 0.0, "Hf": 0.61, "Be": 0.0, "Lu": 0.0}, "threshold_shift_V": 0.72, "largest_force_left_eV_per_angstrom": 0.096, "dopants": {"Be": {"effective_coordination_number": 2.97, "oxygen_bond_angstrom": 1.563, "share_of_its_oxygens_on_Si": 0.5, "share_of_its_oxygens_on_Hf": 0.5}, "Lu": {"effective_coordination_number": 5.14, "oxygen_bond_angstrom": 2.174, "share_of_its_oxygens_on_Si": 0.4, "share_of_its_oxygens_on_Hf": 0.72}}, "Si_O_Si_bridges": 41, "oxygens_on_one_Si": 14, "O_O_bonds": 0}, "structure_from_the_learned_potentials": {"cell_angstrom": [10.5, 10.5, 29.0], "elements": "O O O O Si O Si O O O O O Si O O Si Si Si O Si Si O O O Si O Si O O Si O O O Si O O O O O Si Si O O Si O O O O O Si Si O O O O O O Si Si O Si O O O Si Si O O Si O O Si O O Hf Hf O O O O O O O O O Hf Hf O Hf O Hf Hf Hf Hf O O Hf O Hf O O O O O O O O Hf Hf O Hf Hf Hf O O O Hf O O O O O O Hf O Hf O O O O O O Hf Hf O O O Hf O O O O Hf Hf Be Lu O O O Be O Lu O Lu Lu Lu O O Lu O O O O", "tags": "1011000011011110101110010000111011011111000100010111010000001110010100101121121211222112121112222122121112122222112222212112111112122121111222121111111111111111111", "positions_angstrom": [[3.216, 7.816, 10.479], [8.443, 6.073, 7.947], [5.861, 4.396, 12.083], [5.626, 10.121, 12.103], [9.724, 2.888, 8.428], [2.887, 0.908, 8.133], [4.263, 3.494, 7.1], [10.034, 6.24, 5.937], [0.88, 9.072, 10.212], [2.216, 9.354, 12.474], [4.219, 4.968, 6.434], [9.801, 5.932, 13.057], [3.399, 1.86, 9.405], [5.327, 6.279, 10.267], [0.119, 7.118, 17.891], [7.697, 0.242, 5.958], [2.337, 3.872, 11.41], [8.454, 5.959, 6.314], [6.896, 1.604, 10.784], [3.365, 5.224, 17.863], [6.444, 5.621, 11.196], [3.634, 6.554, 8.295], [2.22, 6.694, 6.131], [0.774, 4.381, 11.572], [1.938, 1.7, 7.046], [7.77, 4.581, 5.724], [6.352, 8.117, 6.218], [4.83, 7.526, 6.073], [9.779, 6.413, 10.425], [5.852, 0.357, 10.741], [8.088, 3.06, 12.403], [3.028, 2.708, 6.344], [8.915, 8.849, 9.15], [8.931, 5.515, 9.378], [8.655, 2.882, 7.241], [9.249, 2.102, 9.85], [7.613, 5.064, 10.212], [6.982, 6.702, 12.265], [2.383, 2.489, 10.522], [8.425, 1.836, 11.26], [7.491, 9.409, 8.601], [9.236, 10.458, 5.514], [0.541, 7.594, 8.032], [1.924, 8.381, 11.274], [6.641, 9.567, 5.486], [3.904, 3.24, 8.693], [10.012, 4.357, 9.063], [6.541, 9.754, 9.808], [6.643, 8.289, 7.8], [3.762, 6.409, 9.905], [6.526, 3.254, 13.026], [8.663, 8.4, 13.269], [7.672, 0.173, 7.592], [1.259, 7.025, 11.901], [0.144, 10.117, 7.799], [0.609, 8.67, 5.631], [5.844, 3.1, 6.93], [0.024, 8.908, 8.88], [0.727, 7.261, 6.431], [7.322, 1.73, 5.406], [0.173, 5.876, 11.675], [2.867, 3.54, 12.907], [3.032, 5.123, 10.601], [1.306, 0.767, 5.874], [0.179, 10.134, 6.169], [7.236, 7.549, 13.608], [0.671, 2.4, 7.847], [5.393, 2.142, 13.279], [3.73, 6.478, 6.698], [7.495, 7.1, 5.672], [4.501, 0.962, 10.11], [7.357, 3.101, 6.312], [7.297, 0.491, 17.737], [10.184, 8.884, 19.908], [7.418, 7.175, 23.166], [0.856, 3.428, 19.485], [0.495, 7.912, 14.493], [8.566, 1.925, 23.594], [9.856, 5.488, 16.11], [8.892, 3.676, 21.781], [7.392, 9.048, 19.441], [1.826, 1.656, 18.641], [3.316, 5.421, 23.592], [0.918, 3.672, 21.588], [0.879, 8.924, 23.547], [0.792, 0.143, 19.472], [7.142, 2.267, 16.17], [8.568, 8.923, 23.594], [9.258, 5.498, 18.062], [6.167, 3.677, 21.581], [1.137, 7.361, 19.544], [6.153, 3.98, 19.341], [8.62, 9.406, 17.839], [7.419, 3.675, 23.168], [3.322, 8.928, 23.59], [6.126, 8.926, 23.535], [4.758, 8.927, 22.061], [5.3, 7.465, 17.741], [10.01, 8.925, 22.072], [3.321, 1.925, 23.59], [7.622, 5.462, 19.398], [3.638, 3.675, 21.773], [4.452, 0.059, 17.941], [4.764, 4.335, 17.836], [2.166, 9.11, 19.226], [3.642, 7.176, 21.781], [6.092, 8.446, 14.218], [4.758, 1.927, 22.06], [7.421, 0.174, 23.167], [0.877, 1.926, 23.549], [10.009, 1.926, 22.073], [2.171, 3.674, 23.171], [5.962, 0.077, 19.32], [2.321, 2.457, 16.025], [8.891, 7.178, 21.776], [6.121, 5.426, 23.538], [2.171, 7.175, 23.172], [6.168, 7.174, 21.579], [0.92, 7.178, 21.587], [8.007, 7.235, 17.62], [3.641, 0.178, 21.774], [0.003, 5.432, 19.848], [2.6, 8.542, 16.277], [2.176, 0.175, 23.172], [9.08, 2.689, 15.568], [6.409, 7.201, 19.346], [10.204, 1.825, 20.048], [2.558, 4.108, 18.755], [4.907, 8.879, 19.92], [0.874, 5.429, 23.539], [7.758, 6.57, 14.837], [8.564, 5.428, 23.59], [4.755, 5.425, 22.063], [3.735, 8.636, 17.926], [6.125, 1.928, 23.534], [5.083, 2.194, 15.983], [5.102, 5.588, 19.999], [8.952, 10.308, 14.067], [5.245, 2.038, 19.702], [8.894, 0.175, 21.781], [0.92, 0.174, 21.592], [6.169, 0.174, 21.581], [3.621, 2.496, 14.466], [10.005, 5.428, 22.066], [8.012, 7.507, 16.067], [1.851, 9.607, 14.485], [9.027, 0.68, 12.228], [8.538, 8.981, 15.9], [2.82, 5.389, 16.366], [9.892, 7.427, 13.61], [6.891, 3.752, 14.558], [3.734, 2.218, 17.731], [7.314, 3.408, 17.788], [5.44, 10.43, 14.042], [0.295, 1.91, 16.528], [8.865, 4.598, 14.505], [2.875, 6.664, 18.607], [10.23, 0.111, 17.755], [1.22, 6.742, 16.078], [7.348, 0.694, 14.775], [3.417, 0.582, 14.332], [0.164, 0.38, 14.869], [10.219, 3.641, 17.929]]}, "structure_after_r2SCAN": {"cell_angstrom": [10.5, 10.5, 29.0], "elements": "O O O O Si O Si O O O O O Si O O Si Si Si O Si Si O O O Si O Si O O Si O O O Si O O O O O Si Si O O Si O O O O O Si Si O O O O O O Si Si O Si O O O Si Si O O Si O O Si O O Hf Hf O O O O O O O O O Hf Hf O Hf O Hf Hf Hf Hf O O Hf O Hf O O O O O O O O Hf Hf O Hf Hf Hf O O O Hf O O O O O O Hf O Hf O O O O O O Hf Hf O O O Hf O O O O Hf Hf Be Lu O O O Be O Lu O Lu Lu Lu O O Lu O O O O", "tags": "1011000011011110101110010000111011011111000100010111010000001110010100101121121211222112121112222122121112122222112222212112111112122121111222121111111111111111111", "positions_angstrom": [[3.324, 7.932, 10.419], [8.443, 6.073, 7.947], [5.942, 4.582, 12.04], [5.685, 10.206, 12.119], [9.724, 2.888, 8.428], [2.887, 0.908, 8.133], [4.263, 3.494, 7.1], [10.034, 6.24, 5.937], [0.926, 9.136, 10.172], [2.379, 9.57, 12.323], [4.219, 4.968, 6.434], [9.876, 6.208, 12.953], [3.387, 1.873, 9.407], [5.419, 6.408, 10.192], [0.26, 7.557, 17.718], [7.697, 0.242, 5.958], [2.392, 3.981, 11.341], [8.454, 5.959, 6.314], [6.93, 1.636, 10.736], [3.54, 5.649, 17.7], [6.515, 5.826, 11.185], [3.634, 6.554, 8.295], [2.22, 6.694, 6.131], [0.856, 4.54, 11.563], [1.938, 1.7, 7.046], [7.77, 4.581, 5.724], [6.352, 8.117, 6.218], [4.83, 7.526, 6.073], [9.955, 6.521, 10.308], [5.87, 0.403, 10.726], [8.171, 3.175, 12.267], [3.028, 2.708, 6.344], [8.914, 8.855, 9.169], [9.018, 5.586, 9.364], [8.655, 2.882, 7.241], [9.282, 2.089, 9.807], [7.744, 5.264, 10.303], [6.943, 6.933, 12.28], [2.376, 2.565, 10.509], [8.457, 1.892, 11.203], [7.491, 9.409, 8.601], [9.236, 10.458, 5.514], [0.541, 7.594, 8.032], [2.043, 8.524, 11.197], [6.641, 9.567, 5.486], [3.904, 3.24, 8.693], [10.012, 4.357, 9.063], [6.519, 9.779, 9.789], [6.643, 8.289, 7.8], [3.845, 6.503, 9.879], [6.67, 3.447, 12.928], [8.68, 8.627, 13.174], [7.672, 0.173, 7.592], [1.398, 7.179, 11.876], [0.144, 10.117, 7.799], [0.609, 8.67, 5.631], [5.844, 3.1, 6.93], [0.024, 8.908, 8.88], [0.727, 7.261, 6.431], [7.322, 1.73, 5.406], [0.298, 6.052, 11.608], [2.968, 3.707, 12.827], [3.124, 5.215, 10.564], [1.306, 0.767, 5.874], [0.179, 10.134, 6.169], [7.275, 7.801, 13.588], [0.671, 2.4, 7.847], [5.557, 2.323, 13.183], [3.73, 6.478, 6.698], [7.495, 7.1, 5.672], [4.491, 1.002, 10.142], [7.357, 3.101, 6.312], [7.518, 0.883, 17.61], [10.332, 9.33, 19.703], [7.609, 7.625, 22.976], [1.065, 3.85, 19.302], [0.519, 8.332, 14.309], [8.757, 2.376, 23.404], [9.994, 5.887, 15.981], [9.083, 4.127, 21.591], [7.56, 9.46, 19.312], [2.036, 2.077, 18.498], [3.507, 5.872, 23.401], [1.109, 4.123, 21.398], [1.07, 9.375, 23.356], [0.98, 0.583, 19.288], [7.35, 2.557, 16.079], [8.758, 9.374, 23.404], [9.415, 5.868, 17.935], [6.358, 4.128, 21.391], [1.307, 7.792, 19.348], [6.331, 4.409, 19.148], [8.847, 9.76, 17.765], [7.609, 4.126, 22.977], [3.513, 9.379, 23.4], [6.316, 9.377, 23.345], [4.949, 9.378, 21.871], [5.468, 7.905, 17.561], [10.2, 9.376, 21.882], [3.512, 2.376, 23.4], [7.801, 5.857, 19.287], [3.828, 4.126, 21.583], [4.633, 0.462, 17.766], [4.958, 4.784, 17.628], [2.334, 9.537, 19.057], [3.833, 7.626, 21.591], [6.201, 8.705, 14.314], [4.948, 2.378, 21.87], [7.612, 0.624, 22.977], [1.068, 2.377, 23.359], [10.2, 2.377, 21.883], [2.362, 4.124, 22.981], [6.143, 0.493, 19.14], [2.537, 2.84, 15.9], [9.081, 7.629, 21.586], [6.312, 5.877, 23.348], [2.362, 7.626, 22.982], [6.359, 7.624, 21.389], [1.111, 7.629, 21.397], [8.149, 7.612, 17.552], [3.832, 0.628, 21.584], [0.188, 5.864, 19.67], [2.71, 8.92, 16.129], [2.367, 0.625, 22.982], [9.256, 3.057, 15.476], [6.576, 7.616, 19.167], [10.388, 2.264, 19.865], [2.794, 4.518, 18.629], [5.079, 9.305, 19.742], [1.064, 5.88, 23.349], [7.84, 6.85, 14.822], [8.754, 5.878, 23.4], [4.946, 5.875, 21.873], [3.891, 9.056, 17.748], [6.316, 2.379, 23.344], [5.3, 2.501, 15.879], [5.274, 6.024, 19.808], [9.138, 10.497, 14.029], [5.431, 2.463, 19.519], [9.085, 0.626, 21.591], [1.111, 0.625, 21.402], [6.36, 0.625, 21.391], [3.823, 2.751, 14.348], [10.196, 5.879, 21.876], [8.101, 7.855, 16.001], [1.994, 9.956, 14.301], [9.107, 0.78, 12.176], [8.718, 9.294, 15.834], [2.92, 5.805, 16.236], [9.949, 7.724, 13.443], [7.035, 3.997, 14.435], [3.94, 2.638, 17.585], [7.521, 3.835, 17.628], [5.636, 10.7, 14.04], [0.505, 2.282, 16.341], [8.96, 4.942, 14.438], [3.049, 7.084, 18.464], [10.406, 0.539, 17.589], [1.317, 7.14, 15.889], [7.576, 0.984, 14.694], [3.6, 0.842, 14.286], [0.343, 0.755, 14.722], [10.437, 4.055, 17.758]]}, "run_times": ["melt and quench of 2 cells with the learned potential PET-MAD, 64 runs (163 atoms): 2,660 to 5,688 s each on 4 vCPUs (AMD EPYC, Intel Xeon).", "r²SCAN relaxation, 128 runs (163 atoms): 134 to 571 s each on 16 vCPUs (AMD EPYC, Intel Xeon).", "HSE06 single point, 4 runs (163 atoms): 427 to 854 s each on 16 vCPUs (AMD EPYC, Intel Xeon)."]}